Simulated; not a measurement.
{"step": "MeCpH* → (MeCp)* + H*", "abbreviations": {"MeCpH": "1-methylcyclopentadiene, C6H8", "MeCp": "methylcyclopentadienyl, C6H7"}, "face": "Rh(100)", "about": "Part of a network of reactions for the thermal atomic layer deposition of Rh on itself. The slab was cut from the crystal at rev-vdW-DF2's lattice (a = 3.811 Å), and is 7.6 Å thick, with its lowest 60% of atoms held. In rev-vdW-DF2 its surface energy is 14% above that of the lowest face that was tried, (111). In rev-vdW-DF2's tests of this slab with Cl, CO and an adatom, a finer k-mesh than the energies' moved an energy of adsorption by up to 0.01 eV (0.6%), a wider cell (where the site was the same) by 0.007 eV (0.4%), and more held layers by 0.02 eV (1.1%), where the percentages are of those energies' mean size.", "method": "Plane-wave PAW DFT in our DFT code. rev-vdW-DF2 made the structures and vibrations, from starts that learned potentials proposed, and r²SCAN+rVV10, optB88-vdW and RPBE are single points on those structures. optB88-vdW is close kin to rev-vdW-DF2, so their agreement shows little, and RPBE has no dispersion, so it binds large fragments too weakly. A star marks what is adsorbed. Each fragment is alone in its cell on a clean face, where a film that grows is crowded and rough. Energies are electronic, with no zero-point energy unless they say so. The slab is Rh80, with its lowest 48 atoms held, in a cell of 1.16 nm² by 25 Å, with a dipole correction. Its k-mesh is 2×2 shifted for structures and 3×3 for energies, which are extrapolated from a Gaussian smearing of 0.2 eV. Each energy had a search for lower electronic states. rev-vdW-DF2's also tested for a magnet, and the other methods have spin only where it found one. Wavenumbers are with the slab held still, so by the reduced mass the stretch of a bond to one of its atoms is too low, by up to about half where that atom is much the lighter. Reactants and products are each at their lowest found, and apart, from runs that aren't among those timed here. Free molecules and solids were relaxed in rev-vdW-DF2 too, in cells and meshes of their own, and each method has one cutoff for them and the slab. Atoms count as bonded within 1.22 times the sum of their covalent radii plus 0.1 Å, and hollows of different stacking aren't told apart.", "search": "The learned potential PET-MAD began 18 scans and 40 guesses with the bonds half made, and refined the lowest, which it also tried at 24 other places. Another learned potential climbed from 32 copies of the lowest tops. DFT tried 2 of the lowest paths, and a lower one may exist. Moves between sites and conformers are taken to be faster than the step. One calculator jumped between all these structures, which is the likely cause of any warning on its trajectory's energy.", "known_errors": ["Against 15 barriers of small molecules on Ru, Rh, Ir and NiAl, derived from measurements (three are those of functionals that match molecular beams, one of them RPBE), the mean absolute error was 0.41 eV (46% of the mean size) in rev-vdW-DF2, 0.50 (55%) in r²SCAN+rVV10, 0.35 (39%) in optB88-vdW and 0.16 (18%) in RPBE. On average rev-vdW-DF2 put the 7 from the gas 0.56 eV (77%) too low, the 5 splittings on the surface 0.29 eV (31%) too low and the 3 recombinations 0.28 eV (22%) too high. In rev-vdW-DF2, 29 differences between them of over 0.2 eV (0.87 on average) were 58% off, and 86% had the right sign. So rev-vdW-DF2 missed our pass mark (0.2 eV and 25%, with differences under 50% off and 85% right in sign). RPBE met it. Trends between faces are barely tested. No measured case had a halogen, a precursor or a large ligand, or was on Mo or a silicide.", "A random 162 steps were searched again on PET-MAD alone, about three times as hard and from another seed. In rev-vdW-DF2 its top was over 0.1 eV lower (about 14% of a typical barrier) in 24, and that much higher in 11. Only 10 of the lower ones were converged saddles that lead to the products, and those were at most 0.5 eV lower.", "As a test of the program alone, VASP made r²SCAN+rVV10 single points on the same structures for 1099 steps of smaller fragments without spin. Its barriers differed from our DFT code's by a mean 0.004 eV (0.6% of their mean size), and by at most 0.03."], "outcome": "The top is a saddle that was converged on DFT's forces, with a negative curvature along its mode. DFT relaxations from its two sides gave the structures before and after it. Those could stop at 0.05 eV/Å, so either may be a shelf and no true minimum.", "top_above_the_reactants_eV": {"rev-vdW-DF2": 0.18, "r²SCAN+rVV10": 0.17, "optB88-vdW": 0.24, "RPBE": 0.24, "range": "0.07 eV, 34% of their mean size (0.07 eV without RPBE)"}, "top_above_the_free_molecule_eV": {"rev-vdW-DF2": -2.48, "r²SCAN+rVV10": -2.92, "optB88-vdW": -2.31, "RPBE": -0.71, "range": "2.21 eV, 105% of their mean size (0.61 eV without RPBE)", "signs": "agree"}, "reaction_energy_eV": {"rev-vdW-DF2": -0.74, "r²SCAN+rVV10": -0.82, "optB88-vdW": -0.7, "RPBE": -0.65, "range": "0.17 eV, 23% of their mean size (0.12 eV without RPBE)", "signs": "agree"}, "rates": {"about": "By transition-state theory, at kT/h over the highest in free energy of the top and the two sides, with no tunnelling, diffusion or count of equivalent paths. Where two fragments meet, a constant is per site, and is to be multiplied by both coverages. The adsorbate's atoms vibrate harmonically on a rigid slab, with imaginary modes and those under 50 cm⁻¹ raised to that, which understates the entropy of what is loosely bound.", "°C": [200, 300, 400], "forward": {"rev-vdW-DF2_zero_point_change_to_the_top_eV": -0.1, "rev-vdW-DF2_prefactor_over_the_top_at_300_°C_per_s": "5.3e+12", "log10_rate_constant_per_s": {"rev-vdW-DF2": [11.9, 12.0, 12.2], "r²SCAN+rVV10": [12.0, 12.1, 12.3], "optB88-vdW": [11.2, 11.5, 11.7], "RPBE": [11.2, 11.5, 11.7], "range": [0.8, 0.6, 0.6], "range_without_RPBE": [0.8, 0.6, 0.6]}}, "backward": {"rev-vdW-DF2_zero_point_change_to_the_top_eV": 0.02, "rev-vdW-DF2_prefactor_over_the_top_at_300_°C_per_s": "2.3e+12", "log10_rate_constant_per_s": {"rev-vdW-DF2": [2.3, 4.1, 5.3], "r²SCAN+rVV10": [1.6, 3.5, 4.8], "optB88-vdW": [2.1, 3.9, 5.2], "RPBE": [2.7, 4.4, 5.6], "range": [1.1, 0.9, 0.8], "range_without_RPBE": [0.7, 0.6, 0.5]}}, "from_the_gas": {"about": "Of an ideal gas that is trapped at every collision, and then either leaves or takes this step, on 15 sites a nm².", "collisions_per_site_and_s_at_10_Pa": [9000.0, 8200.0, 7600.0], "log10_chance_per_collision": {"rev-vdW-DF2": [0.0, 0.0, 0.0], "r²SCAN+rVV10": [0.0, 0.0, 0.0], "optB88-vdW": [0.0, 0.0, 0.0], "RPBE": [0.0, 0.0, -0.2], "range": [0.0, 0.0, 0.2], "range_without_RPBE": [0.0, 0.0, 0.0]}}}, "in_rev-vdW-DF2": {"apart": {"MeCpH*": "C to 1 Rh (×4); H to 1 Rh", "(MeCp)*": "C to 1 Rh (×4); C to 2 Rh", "H*": "H to 2 Rh"}, "along_the_path": {"before": {"eV_against_the_top_on_the_structures_mesh": -0.16, "parting_C12–H13_Å": 1.15, "bonded": "C to 1 Rh (×4); H to 1 Rh"}, "top": {"eV_against_the_top_on_the_structures_mesh": 0.0, "parting_C12–H13_Å": 1.3, "bonded": "C to 1 Rh (×4); C to 2 Rh; H to 1 Rh"}, "after": {"eV_against_the_top_on_the_structures_mesh": -0.84, "parting_C12–H13_Å": 3.41, "bonded": "C to 1 Rh (×4); C to 2 Rh; H to 1 Rh"}}, "at_the_top": {"bonds_to_the_slab_Å": {"C5–Rh(s)": [2.12], "C6–Rh(s)": [2.14], "C8–Rh(s)": [2.17], "C10–Rh(s)": [2.31, 2.47], "C12–Rh(s)": [2.26], "H13–Rh(s)": [1.75]}, "own_bonds_Å": {"C1–C5": 1.51, "C5–C6": 1.49, "C6–C8": 1.47, "C8–C10": 1.45, "C5–C12": 1.52, "C10–C12": 1.49, "C12–H13": 1.3}, "bader_charge_e": -0.14, "bader_charges_e": {"C1": 0.02, "C5": -0.06, "C6": -0.1, "C8": -0.09, "C10": -0.11, "C12": -0.08}, "work_function_eV": {"clean": 5.37, "with_it": 4.43}, "d_band_centre_of_the_bonded_atoms_when_clean_eV": -1.69, "largest_move_of_a_slab_atom_Å": 0.16, "wavenumbers_cm-1": "146i 71 100 142 188 231 293 297 382 421 565 614 708 739 750 768 795 838 877 916 941 973 1002 1028 1091 1168 1187 1266 1276 1286 1314 1349 1417 1421 1592 2884 2928 2961 2996 3004 3059 3097", "structure_Å": "C1 0.00 0.00 2.97; H2 1.09 -0.01 2.84; H3 -0.22 0.23 4.03; H4 -0.37 -1.01 2.76; C5 -0.66 1.02 2.07; C6 -2.15 1.06 2.02; H7 -2.71 0.29 2.58; C8 -2.59 2.46 2.05; H9 -3.53 2.75 2.53; C10 -1.42 3.32 2.06; H11 -1.46 4.33 2.48; C12 -0.21 2.47 2.21; H13 0.81 2.74 1.46; H14 0.39 2.69 3.11; Rh(s) -0.18 0.60 0.05; Rh(s) -2.84 0.61 0.05; Rh(s) -2.89 3.31 0.07; Rh(s) -0.15 3.38 0.14"}}, "notes": ["No barrier was sought between the gas and its adsorbed state."], "run_times": ["a search for a fragment's poses with the learned potential PET-MAD (94 atoms): 767 s on 16 vCPUs (AMD EPYC).", "a search for a step's saddles with the learned potential PET-MAD (94 atoms): 1,260 s on 16 vCPUs (Intel Xeon).", "rev-vdW-DF2 search for a saddle and its ends in our DFT code, with the learned potential PET-MAD choosing the steps (94 atoms): 917 s on 16 vCPUs (Intel Xeon).", "rev-vdW-DF2 relaxation of a slab in our DFT code (80 atoms): 67 s on 16 vCPUs (Intel Xeon).", "rev-vdW-DF2 single point on a slab in our DFT code, with a search for lower electronic states, 3 runs (80 to 94 atoms): 36 to 509 s each on 16 vCPUs (AMD EPYC).", "r²SCAN+rVV10 single point on a slab in our DFT code, with a search for lower electronic states, 2 runs (80 to 94 atoms): 157 to 208 s each on 16 vCPUs (AMD EPYC).", "optB88-vdW single point on a slab in our DFT code, with a search for lower electronic states, 2 runs (80 to 94 atoms): 59 to 129 s each on 16 vCPUs (AMD EPYC, Intel Xeon).", "RPBE single point on a slab in our DFT code, with a search for lower electronic states, 2 runs (80 to 94 atoms): 71 to 153 s each on 16 vCPUs (AMD EPYC, Intel Xeon).", "searches for saddles and their ends with a learned potential, and not DFT (94 atoms): 8 s on one shared H100.", "rev-vdW-DF2 force constants of an adsorbate by finite differences in our DFT code, 3 runs (94 atoms): 447 to 1,309 s each on 16 vCPUs (AMD EPYC, Intel Xeon)."]}